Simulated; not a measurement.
{"formula": "Cs4H2BrF", "space_group": "Imma", "property": "refractive index and optical absorption", "method": {"name": "r²SCAN+rVV10 by independent particles, moved to HSE06's gap, without excitons, local fields, phonons or spin–orbit coupling", "program": "dft", "known_error": "In our tests on 54 crystals with direct gaps over 1.2 eV, it missed the refractive index measured below the gap by 3% on average, while Abbe numbers were about a quarter too high, and absorption near the edge was often only half the measured."}, "notes": ["The onsets rest on HSE06's gap, which is too narrow in such halides, and leave out excitons, which lower a real edge and so take back part of that error. In our tests on five, that gap lay from 1.5 eV under the measured edge of absorption to 0.3 above it.", "Coordinates of k are in the reciprocal axes of the conventional cell.", "The remaining notes are on the crystal's structure and ground state.", "The gap in r²SCAN+rVV10 is typically 20 to 30% too narrow, by our tests."], "values": {"refractive_index_at_long_wavelengths": 1.64, "electronic_permittivity": 2.7, "refractive_index_at_589_nm": 1.68, "birefringence_at_long_wavelengths": 0.003, "birefringence_at_589_nm": 0.003, "abbe_number": 25, "onset_of_direct_absorption_at_1_per_μm_eV": 4.19, "onset_above_band_gap_eV": 0.11, "onset_of_direct_absorption_at_10_per_μm_eV": 4.47, "direct_absorption_at_589_nm_per_μm": 0, "efficiency_of_an_ideal_solar_cell_0.5_μm_thick_by_direct_absorption_percent": 0.0}, "structure": {"cell": {"a": 9.086, "b": 9.213, "c": 13.036}, "sites": [["Cs", "8h", 0, 0.0304, 0.2673], ["Cs", "8i", 0.2597, 0.25, 0.0136], ["H", "4a", 0, 0, 0], ["H", "4c", 0.25, 0.25, 0.25], ["Br", "4d", 0.25, 0.25, 0.75], ["F", "4b", 0, 0, 0.5]], "relaxed_in": "r²SCAN+rVV10", "starting_structure": "a calculated one from the Alexandria database"}, "ground_state": {"method": "r²SCAN+rVV10", "program": "dft", "energy_above_hull_meV_per_atom": 64, "magnetic_order": "none"}, "notes_on_the_results": {"notes": ["Every transition is moved up by 0.66 eV, which makes the least direct gap 4.16 eV, as in HSE06. The band gap in HSE06 is 4.08 eV, and without phonons nothing is absorbed between the two.", "The transition across r²SCAN+rVV10's least direct gap, at a point near k = (0, 0.43, 0.43), is weak: its Kane energy 2|p|²/m is 0.19 eV, as a mean over polarisations (0.00 along a, 0.12 along b and 0.44 along c). The first transition at that point whose mean Kane energy is 1 eV or more lies 0.37 eV higher.", "Some polarisation reaches 1 per μm at 4.16 eV, and at 4.38 eV all of them do, a spread of 0.21 eV. By axis, it is first reached at 4.38 eV along a, 4.26 eV along b and 4.16 eV along c.", "Up to 11 eV, the mean ε₂, smoothed by 0.1 eV, has peaks of 1.6 at 4.9 eV, 2.5 at 7.3 eV and 1.8 at 9.7 eV."]}, "run_times": {"this_property": ["HSE06 single point with band energies (16 atoms, 2×2×2 k-mesh, bands at 3 k-points): 12 s on 16 vCPUs (Intel Xeon).", "r²SCAN+rVV10 single point with independent-particle optics (16 atoms, 3×3×3 k-mesh, 146 bands, k·p interpolation between the k-points): 67 s on 4 vCPUs (Intel Xeon).", "r²SCAN+rVV10 single point with independent-particle optics (16 atoms, 3×3×3 k-mesh, 1 k-point for the optics, 38 empty bands): 48 s on 4 vCPUs (Intel Xeon).", "Together these used 11 vCPU-minutes."]}}